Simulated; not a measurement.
{"formula": "YTiP2", "space_group": "R-3m", "property": "optical response and colour of a metal", "method": {"name": "r²SCAN", "program": "dft", "known_error": "In our tests on 21 metals, its reflectance near 633 nm missed the measured one by 4 percentage points in the median, but by 19 to 28 in copper, TiN and AuAl₂, and in an earlier test by 38 in VN."}, "notes": ["The spectrum is that of independent particles, without local fields or spin–orbit coupling. The free electrons' damping isn't calculated, but taken as 0.1 eV. The transitions between bands are smeared by 0.1 eV, and their lifetimes, which would smooth peaks and dips, are left out.", "A reflectance is a flat surface's at normal incidence, and the colour is that of its mirror reflection in daylight. They and ε are means over polarisations. The film is free-standing and has that mean ε, and the sunlight is AM1.5G. The sphere is far smaller than the wavelength, and a value for a range is a mean over photon energy.", "These are the figures of the magnetic order that is given, and can change much with that order. The plasma energy and colour can be far off if the moments are false.", "The lowest plasmon is taken as the first energy at which ε₁ rises through zero with an ε₂ under 2, or under 5 if that zero is sharp. The strongest peak of energy loss can lie far higher. Over 8 eV ε₁ often grazes zero, so the plasmon can be many eV wide, and another zero could have counted. Its energy hasn't been tested against measurement."], "caution": "The crystal's structure or ground state is in some doubt; see the notes after the results.", "values": {"unscreened_plasma_energy_of_free_electrons_eV": 3.66, "polarisation_of_plasmon_and_onset": "none, as they are those of the mean ε", "lowest_plasmon_eV": 17.84, "interband_onset_eV": null, "reflectance_percent": {"450 nm": 43, "550 nm": 39, "633 nm": 40, "650 nm": 40}, "permittivity_at_633_nm": {"ε1": 6.8, "ε2": 12}, "interband_ε2": {"0.5 eV": 35, "0.75 eV": 14, "1 eV": 12, "1.25 eV": 11, "1.5 eV": 11, "2 eV": 12, "3 eV": 12, "5 eV": 9.4}, "colour_CIELAB": {"L*": 69, "a*": 1, "b*": -3, "C*": 3}, "sunlight_absorbed_by_an_opaque_piece_percent": 54, "daylight_through_a_10_nm_film_percent": 34, "width_of_hyperbolic_range_eV": 0.0, "absorption_of_a_small_sphere_in_water_um2_per_um3": {"400 to 700 nm": 14, "700 to 1350 nm": 9.2}, "mean_interband_ε2_from_800_to_2500_nm": 14}, "structure": {"cell": {"a": 3.75, "c": 18.511}, "sites": [["Y", "3a", 0, 0, 0], ["Ti", "3b", 0, 0, 0.5], ["P", "6c", 0, 0, 0.2398]], "relaxed_in": "r²SCAN", "starting_structure": "a calculated one from the Alexandria database"}, "ground_state": {"method": "r²SCAN", "program": "dft", "energy_above_hull_meV_per_atom": 108, "magnetic_order": "antiferromagnetic", "kind_of_order_is_decided_in_this_method": false}, "notes_on_the_results": {"notes": ["The free electrons' plasma energy is 3.66 eV (3.6 across c and 3.7 along c). The mean ε₁ first rises through zero at 1.17 eV, but with an ε₂ of 12 that is too damped to count as a plasmon. The lowest zero that is sharp, or has little loss, is the plasmon at 17.84 eV.", "Up to 8 eV, the mean ε₂ of the transitions between bands has a local peak of 14 at 2.6 eV. It is already over 1 at 0.3 eV, the lowest energy that is looked at, so no onset is given. A clear window, in which it stays under 1 just above the plasmon, is looked for only where the plasmon lies under 5 eV.", "At 633 nm, depending on the polarisation, it reflects 41% across c and 38% along c, a contrast of 4 points by the unrounded values.", "The absorption of a small sphere of it in water has no strong, clear peak between 0.5 and 5 eV, but rises to 48 μm² per μm³ by 5 eV. The sphere's plasmon needs ε₁ near −3.5 and a small ε₂.", "From 4.88 eV to 6.31 eV, ε₁ is negative for one polarisation and positive for another, and that is the widest of several such stretches. But to count as hyperbolic it has to be larger in size than ε₂ in both, and no such range is 0.05 eV wide. Within that stretch it comes nearest at 5.24 eV, where ε is −1.1 + 9.1i across c and 1.1 + 8.9i along c.", "The remaining notes are on the crystal's structure and ground state.", "The magnetic order is undecided, since the lowest states are too close to rank with confidence. Only some starts reach its moments, and DFT often gives such a metal moments that the real one lacks, so this one's may not be real."]}, "run_times": {"this_property": ["r²SCAN single point with independent-particle optics (8 atoms, 1,568 k-points, 99 bands, k·p interpolation between the k-points, spin-polarised): 77 s on 16 vCPUs (Intel Xeon)."]}}